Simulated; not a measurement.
{"formula": "Ag7Zr6F31", "space_group": "R-3", "property": "dielectric response", "method": {"name": "r²SCAN perturbation theory, at 0 K", "program": "dft"}, "notes": ["The indices and the reflectance, at normal incidence, hold well below the gap and above the vibrations, and the polarisability is by Clausius and Mossotti's relation. A single permittivity is a mean over directions, and the single index and the reflectance follow from the mean electronic permittivity. The principal indices are listed lowest first, and the birefringence is their spread.", "Tensors have x along a and y in the plane of a and b, and a Born tensor is that of the atom at its site's listed position, with a row for each direction of the field. An element's sites are numbered in the structure's order.", "The listed frequencies are harmonic, at Γ and transverse, with each degenerate set given once, and a negative one is imaginary. Stability away from Γ wasn't calculated.", "The remaining notes are on the crystal's structure and ground state.", "r²SCAN puts Cu's and Ag's filled d levels too high, so such a compound's gap is typically 1 to 2 eV too narrow, and can close."], "caution": "Some of these results are doubtful; see the notes after them.", "values": {"static_permittivity": null, "electronic_permittivity": 2.93, "ionic_permittivity": null, "refractive_index": 1.71, "principal_refractive_indices": [1.707, 1.707, 1.718], "birefringence": 0.011, "reflectance_below_the_gap": 0.069, "electronic_polarisability_Å3_per_formula_unit": 51.2, "static_permittivity_tensor": null, "electronic_permittivity_tensor": [[2.91, 0, 0], [0, 2.91, 0], [0, 0, 2.95]], "born_charges_e": [{"site": "Ag1", "mean": 1.44, "tensor": [[1.44, 0.01, 0], [-0.01, 1.44, 0], [0, 0, 1.46]]}, {"site": "Ag2", "mean": 1.44, "tensor": [[1.41, -0.09, -0.09], [-0.07, 1.46, 0.04], [-0.09, 0.08, 1.46]]}, {"site": "Zr", "mean": 5.12, "tensor": [[5.18, -0.05, -0.08], [-0.09, 5.05, 0.21], [-0.04, 0.21, 5.12]]}, {"site": "F1", "mean": -1.27, "tensor": [[-1.26, -0.02, 0], [0.02, -1.26, 0], [0, 0, -1.28]]}, {"site": "F2", "mean": -1.31, "tensor": [[-1.43, -0.49, 0.1], [-0.44, -1.54, -0.07], [0.07, -0.09, -0.95]]}, {"site": "F3", "mean": -1.36, "tensor": [[-1.63, -0.86, -0.05], [-0.82, -1.67, 0.05], [-0.03, 0.04, -0.77]]}, {"site": "F4", "mean": -1.29, "tensor": [[-1.79, -0.21, 0.29], [-0.28, -1.05, 0.1], [0.27, 0.08, -1.02]]}, {"site": "F5", "mean": -1.35, "tensor": [[-1.24, -0.1, 0.72], [-0.12, -0.91, 0.25], [0.78, 0.26, -1.89]]}, {"site": "F6", "mean": -1.29, "tensor": [[-0.98, 0.02, 0.07], [0.05, -0.93, 0.02], [-0.06, 0.09, -1.98]]}], "infrared_active_frequencies_cm-1": [-114, -112, 60, 64, 66, 77, 84, 88, 104, 117, 141, 147, 153, 171, 176, 180, 190, 203, 212, 223, 237, 248, 253, 265, 282, 299, 302, 307, 317, 324, 333, 336, 363, 370, 370, 373, 394, 400, 415, 421, 436, 448, 559, 572], "permittivity_that_each_adds": null, "other_optical_frequencies_cm-1": [61, 65, 74, 79, 84, 86, 111, 128, 131, 148, 157, 161, 167, 184, 202, 214, 223, 235, 236, 256, 258, 266, 274, 281, 301, 305, 333, 335, 355, 358, 370, 378, 380, 387, 407, 408, 433, 448, 451, 451, 512, 577], "highest_polar_longitudinal_frequency_cm-1": 597}, "structure": {"cell": {"a": 13.959, "c": 9.751}, "sites": [["Ag", "3a", 0, 0, 0], ["Ag", "18f", 0.0287, 0.4453, 0.6568], ["Zr", "18f", 0.0541, 0.8661, 0.3292], ["F", "3b", 0, 0, 0.5], ["F", "18f", 0.0229, 0.4475, 0.9261], ["F", "18f", 0.0363, 0.9108, 0.7174], ["F", "18f", 0.0413, 0.429, 0.4032], ["F", "18f", 0.048, 0.2104, 0.4976], ["F", "18f", 0.0547, 0.8752, 0.1175]], "relaxed_in": "r²SCAN", "starting_structure": "a measured one from the Crystallography Open Database"}, "ground_state": {"method": "r²SCAN", "program": "dft", "energy_above_hull_meV_per_atom": 0, "magnetic_order": "none"}, "notes_on_the_results": {"notes": ["The static permittivity is too unsure to count as a result. A vibration at Γ is imaginary, at 114i cm⁻¹, so in r²SCAN the crystal would distort, unless zero-point motion or heat holds it. The ions' response holds only at a minimum. From the electrons and the real vibrations alone, the static permittivity would be 8.80 in the plane of a and b and 8.79 along c, with a mean of 8.80. That leaves out a polar vibration that came out imaginary or at zero, so a real crystal's value may be far higher for a field along that vibration's dipole.", "The lowest optical vibration's kinetic energy is 73% F and 25% Zr, and the highest one's 97% F.", "By site, the lowest vibration's kinetic energy is 48% F1, 25% Zr and 14% F5.", "The structure's symmetry forbids piezoelectricity."], "on_the_method": {"known_error": "In our tests against measurements, in r²SCAN, electronic permittivities under 5, in transition metals' compounds, were typically 10% off (4 crystals)."}}, "run_times": {"this_property": ["r²SCAN DFPT Γ-point phonons, permittivity and Born charges with their ground state (44 atoms, 3×3×3 k-mesh, further k-points of its own for the field's response): 3.8 min on 16 vCPUs (AMD EPYC)."]}}